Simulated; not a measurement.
{"material": "amorphous B₆₉Al₃₁ oxide", "family": "silicate glasses and oxynitrides", "design": {"base": "B", "second": "Al", "second_percent": 31, "third": null, "third_percent": 0, "fourth": null, "fourth_percent": 0, "nitrogen": 0}, "nominal_atomic_percent": {"Al": 12.4, "B": 27.6, "O": 60.0}, "method": "One cell of this glass, which learned potentials quenched from the melt and DFT then relaxed. One cell's values scatter about the glass's. Springs kept the hot anions from pairing. So fast a quench leaves more disorder than a real glass has, and the composition may really crystallise or unmix. VASP then calculated the cells in r²SCAN+rVV10 at one k-point, without spin. A cell counts as relaxed if no force is over 0.15 eV/Å. A learned potential proposes how the ions follow a strain or a field, and directions in which it slides are pinned. That can leave one cell's modulus a fifth too high. The moduli are Voigt's averages, an upper bound. Neighbours are counted within 1.32 times the cation's usual distance to its three nearest anions, and their means are over the cations. The mean bond length averages each kind of bond's median. The formation energy is from the elements' crystals and molecules, whose runs had their own cutoff and k-meshes, with no correction. The electrons' responses are plain r²SCAN's. The spectrum is of independent electrons on a finer mesh, with the empty bands raised by HSE06's shift. Tauc's line is fitted where α is 30,000 to 200,000 per cm, and no gap is given where it ends well below the cells' lowest transitions. The index is at 633 nm, from ε∞ in a finite field, with that spectrum's dispersion.", "check_against_measurements": {"summary": "Against measurements on dense films and bulk glasses of oxides and oxynitrides, this method's mean error, and its root-mean-square error in a change, were: density 1% low and 5% (45 cases); Young's modulus 18% low and 21% (29 cases); index 1% high and 3% (34 cases); dielectric constant κ 3% low and 37% (76 cases); Tauc gap 13% low and 23% (31 cases, and 1 with no value). Over amorphous materials of all sorts, they were 1% high and 2% for 50 bond lengths, and 1% high and 13% for 53 coordination numbers. No formation energy or thermal conductivity was compared.", "properties": {"density": {"bar": "met", "least_change_taken_as_resolved": "12%"}, "Young's modulus": {"bar": "missed, with an error in a change of 21% (23% among films), against a bar of 11% and 64% for predicting no change", "least_change_taken_as_resolved": "26%"}, "refractive index": {"bar": "missed, with an error in a change of 4.1% among films, against a bar of 3.5% and 19% for predicting no change", "least_change_taken_as_resolved": "7%"}, "dielectric constant κ": {"bar": "missed, with an error in a change of 37% (45% among films), against a bar of 15% and 90% for predicting no change", "least_change_taken_as_resolved": "57%"}, "Tauc gap": {"bar": "missed, with an error in a change of 23%, against a bar of 9% and 39% for predicting no change", "least_change_taken_as_resolved": "26%"}, "mean bond length": {"bar": "missed, with an error in a change of 2.7% among films, against a bar of 2% and 22% for predicting no change", "least_change_taken_as_resolved": "4%"}, "mean coordination number": {"bar": "missed, with an error in a change of 13% (15% among films), against a bar of 10% and 69% for predicting no change", "least_change_taken_as_resolved": "17%"}}}, "atoms_in_the_cell": {"Al": 12, "B": 28, "O": 60}, "density_g_per_cm3": 2.281, "youngs_modulus_gpa": 54.552, "mean_coordination": 3.525, "mean_bond_length_angstrom": 1.543, "formation_energy_ev_per_atom": -2.709, "static_dielectric_constant": 4.74, "refractive_index": 1.542, "tauc_gap_ev": 7.364, "bulk_modulus_gpa": 35.754, "shear_modulus_gpa": 21.896, "electronic_dielectric_constant": 2.348, "hse06_gap_between_levels_at_gamma_ev": 6.218, "failures": [], "structure_from_the_learned_potential": {"cubic_cell_side_angstrom": 10.498, "positions_angstrom": {"Al": [[1.261, 7.096, 5.94], [9.964, 2.299, 6.205], [2.838, 8.543, 9.8], [7.837, 2.123, 1.044], [6.248, 7.841, 1.75], [2.527, 1.723, 2.336], [9.946, 5.285, 8.136], [4.062, 9.367, 2.191], [0.281, 5.065, 0.162], [1.965, 1.187, 6.89], [6.955, 0.105, 2.653], [6.857, 0.859, 6.363]], "B": [[7.995, 4.637, 10.486], [4.319, 4.406, 2.23], [4.234, 4.667, 8.514], [1.606, 9.759, 3.559], [3.767, 2.296, 8.927], [10.408, 7.947, 3.756], [9.596, 0.265, 7.432], [6.416, 5.806, 8.931], [4.94, 1.874, 2.281], [3.217, 0.606, 0.138], [10.171, 8.458, 7.861], [1.815, 5.126, 7.96], [4.051, 7.16, 5.624], [6.382, 8.447, 5.955], [6.236, 3.403, 5.819], [4.578, 4.956, 4.708], [9.063, 1.201, 3.479], [2.999, 9.106, 6.949], [0.567, 3.736, 2.521], [0.328, 7.627, 9.969], [0.961, 1.785, 4.282], [8.531, 4.276, 6.497], [9.262, 4.641, 4.146], [6.809, 1.142, 9.038], [3.848, 6.549, 0.938], [7.15, 9.725, 0.017], [8.281, 6.716, 3.283], [7.764, 6.725, 7.025]], "O": [[2.672, 9.064, 3.162], [4.41, 3.49, 9.155], [1.108, 8.717, 9.864], [3.564, 9.743, 0.451], [0.936, 3.942, 1.26], [2.934, 7.847, 6.127], [1.006, 5.665, 6.966], [1.034, 4.815, 9.05], [9.402, 9.576, 8.066], [9.495, 3.629, 7.411], [4.055, 1.25, 9.801], [0.358, 9.265, 3.722], [1.366, 2.809, 3.218], [10.065, 1.5, 4.441], [1.748, 0.679, 3.679], [4.489, 7.493, 1.741], [7.564, 7.713, 6.134], [5.153, 5.656, 8.465], [3.903, 5.188, 1.228], [0.326, 6.755, 0.487], [0.432, 8.36, 6.777], [7.661, 0.034, 1.047], [4.079, 2.988, 2.102], [9.183, 7.747, 3.179], [6.808, 5.18, 10.063], [6.374, 2.178, 5.299], [8.075, 3.879, 1.075], [6.881, 10.269, 9.311], [3.216, 6.932, 10.333], [5.291, 7.631, 5.669], [8.659, 0.967, 6.69], [3.354, 8.932, 8.209], [5.789, 9.317, 2.693], [8.792, 5.766, 6.812], [7.157, 6.699, 2.576], [7.185, 6.698, 8.24], [9.105, 1.806, 2.286], [8.081, 0.372, 3.916], [0.268, 0.998, 7.433], [4.12, 0.798, 2.531], [3.7, 5.984, 5.038], [6.32, 9.76, 5.936], [2.877, 2.14, 7.95], [10.06, 7.334, 8.764], [2.653, 10.213, 6.304], [8.438, 5.685, 4.18], [7.336, 2.059, 9.878], [0.621, 6.975, 4.364], [10.136, 4.479, 3.136], [6.838, 8.43, 0.261], [3.11, 4.991, 7.788], [7.169, 4.055, 6.591], [6.235, 1.462, 7.858], [4.876, 4.795, 3.381], [2.163, 1.177, 0.752], [6.27, 1.784, 2.196], [9.189, 4.944, 9.795], [9.156, 3.776, 5.22], [1.328, 2.249, 5.588], [5.076, 4.171, 5.661]]}}, "structure_relaxed_by_dft": {"cubic_cell_side_angstrom": 10.491, "positions_angstrom": {"Al": [[1.252, 7.081, 5.929], [9.957, 2.301, 6.205], [2.844, 8.531, 9.78], [7.835, 2.111, 1.036], [6.247, 7.807, 1.722], [2.53, 1.709, 2.332], [9.939, 5.303, 8.146], [4.066, 9.337, 2.186], [0.274, 5.073, 0.172], [1.967, 1.196, 6.893], [6.961, 0.087, 2.644], [6.839, 0.861, 6.346]], "B": [[7.98, 4.656, 0.014], [4.313, 4.394, 2.22], [4.245, 4.673, 8.514], [1.616, 9.75, 3.565], [3.787, 2.292, 8.936], [10.389, 7.95, 3.757], [9.579, 0.266, 7.431], [6.413, 5.845, 8.955], [4.945, 1.858, 2.281], [3.227, 0.584, 0.144], [10.157, 8.446, 7.857], [1.82, 5.128, 7.961], [4.036, 7.157, 5.609], [6.367, 8.448, 5.944], [6.231, 3.413, 5.82], [4.568, 4.959, 4.697], [9.063, 1.191, 3.478], [2.991, 9.107, 6.932], [0.572, 3.733, 2.516], [0.325, 7.627, 9.978], [0.971, 1.787, 4.286], [8.533, 4.279, 6.501], [9.253, 4.633, 4.142], [6.791, 1.148, 9.019], [3.836, 6.526, 0.913], [7.147, 9.711, 10.488], [8.269, 6.709, 3.278], [7.769, 6.738, 7.026]], "O": [[2.68, 9.048, 3.166], [4.439, 3.488, 9.143], [1.114, 8.711, 9.846], [3.573, 9.713, 0.447], [0.943, 3.942, 1.254], [2.919, 7.846, 6.118], [1.009, 5.655, 6.958], [1.035, 4.849, 9.059], [9.39, 9.567, 8.062], [9.503, 3.638, 7.416], [4.074, 1.256, 9.825], [0.362, 9.266, 3.729], [1.368, 2.8, 3.211], [10.065, 1.496, 4.443], [1.764, 0.68, 3.687], [4.489, 7.469, 1.713], [7.556, 7.727, 6.137], [5.155, 5.674, 8.477], [3.89, 5.165, 1.21], [0.313, 6.763, 0.511], [0.424, 8.34, 6.773], [7.657, 0.028, 1.031], [4.079, 2.972, 2.102], [9.153, 7.761, 3.188], [6.8, 5.246, 10.11], [6.363, 2.189, 5.29], [8.056, 3.868, 1.083], [6.862, 10.262, 9.285], [3.196, 6.914, 10.306], [5.283, 7.613, 5.674], [8.638, 0.98, 6.697], [3.351, 8.938, 8.194], [5.797, 9.287, 2.671], [8.795, 5.777, 6.81], [7.157, 6.667, 2.549], [7.194, 6.706, 8.241], [9.106, 1.795, 2.281], [8.08, 0.358, 3.915], [0.266, 0.99, 7.423], [4.125, 0.778, 2.521], [3.682, 5.983, 5.016], [6.294, 9.764, 5.907], [2.871, 2.125, 7.977], [10.048, 7.326, 8.765], [2.646, 10.22, 6.284], [8.433, 5.682, 4.182], [7.337, 2.058, 9.861], [0.607, 6.965, 4.356], [10.118, 4.464, 3.124], [6.845, 8.411, 0.24], [3.115, 4.983, 7.792], [7.168, 4.062, 6.594], [6.205, 1.465, 7.84], [4.87, 4.787, 3.37], [2.162, 1.139, 0.758], [6.278, 1.77, 2.201], [9.176, 4.948, 9.8], [9.157, 3.772, 5.223], [1.332, 2.265, 5.593], [5.071, 4.185, 5.658]]}}, "run_times": ["melt and quench on the learned potential PET-MAD-S 1.6 (with VASP's single points, to correct its pressure), 6 runs (100 atoms): 6,078 to 7,622 s each on 4 vCPUs (AMD EPYC).", "r²SCAN+rVV10 relaxation in VASP, 6 runs (100 atoms): 202 to 413 s each on 16 vCPUs (AMD EPYC, Intel Xeon).", "r²SCAN response to a field in VASP, 4 runs (100 atoms): 561 to 1,023 s each on 16 vCPUs (AMD EPYC, Intel Xeon).", "r²SCAN response to a field in VASP (again, by damped steps, as the Born charges had missed their sum rule) (100 atoms): 1,677 s on 16 vCPUs (AMD EPYC).", "r²SCAN+rVV10 force constants in VASP, 4 runs (100 atoms): 340 to 597 s each on 16 vCPUs (AMD EPYC, Intel Xeon).", "r²SCAN+rVV10 elastic constants in VASP, 6 runs (100 atoms): 525 to 1,451 s each on 16 vCPUs (AMD EPYC, Intel Xeon).", "HSE06 levels in VASP, 4 runs (100 atoms): 97 to 158 s each on 16 vCPUs (AMD EPYC).", "r²SCAN optical spectrum in VASP, 4 runs (100 atoms): 298 to 844 s each on 16 vCPUs (AMD EPYC, Intel Xeon)."]}